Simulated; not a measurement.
{"formula": "Rb3ZnNi2F9", "space_group": "P-3m1", "property": "magnetic ground state among collinear orders", "method": {"name": "r²SCAN+U (U = 2.4 eV on Ni)", "program": "dft", "known_error": "On oxides and halides with a U in our tests, it told rightly whether a magnet has a net moment or is an antiferromagnet in 158 of 184, missed measured ordered moments by 0.3 μB on average, and gave an order to 10 of 11 that really have none. Its competing phases and elements may have used any of our builds. Put on one zero, their energies agreed within 0.13 meV per atom in nine of ten, but about one magnetic run in fifty ended in another state."}, "notes": ["The moments are spins alone, and a site's is that within a sphere whose radius is about 0.4 of its atom's shortest bond.", "In our tests on five chlorides and bromides, the gap in r²SCAN with a U was up to 1.5 eV too narrow. We have tested no fluoride, whose gap may be several eV too narrow."], "caution": "Some of these results are doubtful; see the notes after them.", "values": {"magnetic_order": "antiferromagnetic", "kind_of_order_is_decided_in_this_method": true, "net_moment_μB_per_formula_unit": 0.0, "site_moments_μB": {"Ni": [1.75, -1.75]}, "list_of_orders": [{"order": "the ground state's order (spins opposed in all of the Ni–Ni pairs at 4.08 Å and 1/3 at 5.78 Å)", "energy_meV_per_magnetic_atom": -33}, {"order": "spins opposed in all of the Ni–Ni pairs at 4.08 Å and none at 5.78 Å", "energy_meV_per_magnetic_atom": -32}, {"order": "spins opposed in 2/3 of the Ni–Ni pairs at 4.08 Å and 2/3 at 5.78 Å", "energy_meV_per_magnetic_atom": -23}, {"order": "spins opposed in 2/3 of the Ni–Ni pairs at 4.08 Å and 5/9 at 5.78 Å", "energy_meV_per_magnetic_atom": -23}, {"order": "parallel spins", "energy_meV_per_magnetic_atom": 0}]}, "structure": {"cell": {"a": 5.779, "c": 7.078}, "sites": [["Rb", "1a", 0, 0, 0], ["Rb", "2d", "1/3", "2/3", 0.3325], ["Zn", "1b", 0, 0, 0.5], ["Ni", "2d", "1/3", "2/3", 0.8337], ["F", "3e", 0.5, 0, 0], ["F", "6i", 0.1674, 0.8326, 0.6675]], "relaxed_in": "r²SCAN+U (U = 2.4 eV on Ni)", "starting_structure": "a calculated one from the Alexandria database"}, "ground_state": {"method": "r²SCAN+U", "program": "dft", "energy_above_hull_meV_per_atom": 2}, "notes_on_the_results": {"notes": ["By their coarse meshes of k-points, the list's energies can be several meV off.", "Spins are opposed in all of the Ni–Ni pairs at 4.08 Å and in 1/3 at 5.78 Å. The spins form alternating (001) layers, 2.4 to 4.7 Å apart. The pairs that F bridges at over 140° are Ni–F–Ni at 4.08 Å (180°), all opposed.", "This is the lowest state found from nine collinear starts. The list's distances and energies, per Ni, are from rougher runs with fewer k-points, on the structure relaxed from parallel spins. With the full k-points, and relaxed only where that promised a gain, this state lies 33 meV per Ni below parallel spins. Relaxing this order promised next to no gain, so its structure is the one to which the parallel start relaxed. In rougher runs, whose k-points may differ, another magnetic order lies only 1.1 meV per Ni above the one that is given, and has a gap in r²SCAN+U that is about 0.3 eV narrower. The list leaves out further states, from −12.5 up."]}}